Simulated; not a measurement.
{"formula": "Pd3PtGe", "space_group": "C2/m", "property": "electric field gradients and quadrupole couplings", "method": {"name": "r²SCAN", "program": "our DFT code", "known_error": "These runs use's own PAW data, which differ from the ground state's."}, "notes": ["The gradients are for atoms at rest. Vzz is the tensor's principal value of largest size. A coupling is the size of eQVzz/h, for the isotope's tabulated quadrupole moment Q (Stone, IAEA, INDC(NDS)-0833, 2021). A site's number counts its element's sites in the structure's order.", "Spin–orbit coupling is left out, which can move the gradients at and beside Pt. In our tests it moved some heavy elements' by next to nothing, and Bi's in Bi₂Se₃ by over half.", "We haven't compared a gradient at Pt with measurement, so the known error doesn't cover it."], "caution": "Some of these results are doubtful; see the notes after them.", "structure": {"cell": {"a": 11.644, "b": 2.876, "c": 9.085, "beta": 94.45}, "sites": [["Pd", "4i", 0.1174, 0, 0.4691], ["Pd", "4i", 0.2618, 0, 0.7358], ["Pd", "4i", 0.3467, 0, 0.0426], ["Pt", "4i", 0.0404, 0, 0.1637], ["Ge", "4i", 0.4172, 0, 0.3135]], "relaxed_in": "r²SCAN", "starting_structure": "a calculated one from the Alexandria database"}, "values": {"sites": {"Pd1": {"Vzz_1e21_V_per_m2": -2.47, "asymmetry": 0.05, "isotope": "105Pd", "quadrupole_coupling_size_MHz": 39.4, "highest_NQR_line_MHz": 11.8}, "Pd2": {"Vzz_1e21_V_per_m2": 4.34, "asymmetry": 0.64, "isotope": "105Pd", "quadrupole_coupling_size_MHz": 69.2, "highest_NQR_line_MHz": 19.4}, "Pd3": {"Vzz_1e21_V_per_m2": 3.91, "asymmetry": 0.28, "isotope": "105Pd", "quadrupole_coupling_size_MHz": 62.4, "highest_NQR_line_MHz": 18.4}, "Pt": {"Vzz_1e21_V_per_m2": 10.5, "asymmetry": 0.55, "Vzz_axis": "at 36° to its shortest bond (to Ge)"}, "Ge": {"Vzz_1e21_V_per_m2": -8.97, "asymmetry": 0.28, "isotope": "73Ge", "quadrupole_coupling_size_MHz": 42.5, "highest_NQR_line_MHz": 7.04}}}, "ground_state": {"method": "r²SCAN", "program": "our DFT code", "energy_above_hull_meV_per_atom": 81, "magnetic_order": "none"}, "notes_on_the_results": {"notes": ["By Löwdin's projections in our DFT code, Pt's d orbitals hold 9.03 electrons, and dxy + dx²−y² − (dxz + dyz)/2 − dz² is +0.10, with z along the axis of Vzz. These counts move charge from anions to cations, so they compare only between sites with like neighbours, and to about 0.03 electron. A positive imbalance makes Vzz more positive, but uneven p orbitals, which aren't counted, often outweigh it.", "The gradient at Pd1, Pd2, Pd3 and Pt is what is left of large parts that cancel. In our repeats of gradients over 0.3 × 10²¹ V/m² that passed our other checks, our DFT code's and VASP's sizes differed by over a quarter at 3 of 36 sites of Pd.", "At Pd1, Pd2, Pd3 and Ge, a coarser mesh of k-points may change the gradient by up to a quarter, or by 0.04 × 10²¹ V/m² where it is small."]}, "run_times": {"this_property": ["Our DFT code, r²SCAN single point with electric field gradients (10 atoms, 2,700 k-points): 66 s on 16 vCPUs (Intel Xeon).", "Our DFT code, r²SCAN single point with electric field gradients on a coarser k-mesh as a check (10 atoms, 1,440 k-points): 32 s on 16 vCPUs (Intel Xeon).", "Our DFT code, r²SCAN single point (10 atoms, 648 k-points): 26 s on 16 vCPUs (Intel Xeon).", "Together these used 33 vCPU-minutes."]}}